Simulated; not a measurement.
{"formula": "Zr2RhGe2", "space_group": "C2/m", "property": "relaxed structure and formation energy", "method": {"name": "r²SCAN", "program": "dft", "known_error": "On alloys and other crystals with few anions or none in our tests, it missed measured formation enthalpies by 0.05 eV per atom and volumes by 1.5% on average. Its competing phases and elements may have used any of our builds. Put on one zero, their energies agreed within 0.13 meV per atom in nine of ten, but about one magnetic run in fifty ended in another state."}, "notes": ["A learned potential took the relaxation's first steps, and DFT finished it. No distortion of lower symmetry was looked for, except any that an order of spins or orbitals brings, so the crystal may be unstable against one.", "The hull is built from a list of measured and predicted phases of these elements, in the same method. Most of those were relaxed by a learned potential and then loosely by DFT, which in a few left the potential's cell as it was.", "In our tests the cohesive energies of 22 transition metals missed by 0.4 eV per atom on average, and a compound carries its elements' errors in proportion.", "The states at the Fermi level are averaged over about 0.1 eV.", "A label such as Zr1 counts that element's sites, in the structure's order.", "The formation energy is relative to ω-Zr (lower in r²SCAN than its usual form), fcc Rh and diamond Ge.", "Our list of phases has no other structure of this formula, so none was compared."], "values": {"formation_energy_eV_per_atom": -0.92, "energy_above_hull_meV_per_atom": 33, "cohesive_energy_eV_per_atom": 5.84, "band_gap_eV": 0.0, "states_at_fermi_level_per_eV_per_atom": 0.42, "unenhanced_sommerfeld_coefficient_mJ_per_K2_per_mol_of_atoms": 0.99, "density_g_per_cm3": 8.07, "volume_Å3_per_atom": 17.73, "magnetic_order": "none", "dimensions_of_bonding": 3, "is_polar": false, "nearest_neighbours_Å": {"Rh–Ge": 2.41, "Zr–Ge": 2.75}, "neighbours": {"Zr1": "6 Ge (2 at 2.75, 2 at 2.89 and 2 at 2.96 Å), 4 Rh (2 at 2.93, 1 at 3.05 and 1 at 3.10 Å) and 5 Zr at 3.40 to 3.64 Å [1 more Ge at 3.40 Å]", "Zr2": "6 Ge at 2.81 to 3.02 Å, 2 Rh at 3.11 Å and 7 Zr at 3.34 to 3.64 Å", "Rh": "4 Ge (2 at 2.41 and 2 at 2.52 Å) and 6 Zr at 2.93 to 3.11 Å", "Ge1": "3 Rh (2 at 2.41 and 1 at 2.52 Å), 1 Ge at 2.49 Å and 5 Zr (1 at 2.81, 2 at 2.89 and 2 at 2.96 Å)", "Ge2": "1 Rh at 2.52 Å, 1 Ge at 2.61 Å and 7 Zr at 2.75 to 3.02 Å"}, "shortest_distances_of_other_pairs_Å": {"Rh–Rh": 3.17}, "lowest_mixture_of_other_formulas": [{"formula": "ZrRhGe", "space_group": "Pnma", "share_of_atoms": 0.6, "formation_energy_eV_per_atom": -1.005, "structure_is_from": "the Materials Project"}, {"formula": "ZrGe", "space_group": "Pnma", "share_of_atoms": 0.4, "formation_energy_eV_per_atom": -0.875, "structure_is_from": "the Materials Project"}], "energy_above_that_mixture_meV_per_atom": 33}, "structure": {"cell": {"a": 10.248, "b": 4.044, "c": 9.667, "beta": 117.75}, "sites": [["Zr", "4i", 0.0039, 0, 0.1778], ["Zr", "4i", 0.1839, 0, 0.6033], ["Rh", "4i", 0.2822, 0, 0.1382], ["Ge", "4i", 0.3625, 0, 0.9288], ["Ge", "4i", 0.472, 0, 0.6188]], "relaxed_in": "r²SCAN", "before_relaxation": {"source": "a calculated one, made by putting other elements into a structure from the Materials Project or the Crystallography Open Database and relaxing it with the learned potential PET-OMat", "space_group": "C2/m", "cell": {"a": 10.358, "b": 4.068, "c": 9.655, "beta": 118.1}, "sites": [["Zr", "4i", 0.0054, 0, 0.178], ["Zr", "4i", 0.1882, 0, 0.601], ["Rh", "4i", 0.2806, 0, 0.1335], ["Ge", "4i", 0.3621, 0, 0.9254], ["Ge", "4i", 0.4753, 0, 0.6195]]}}, "notes_on_the_results": {"notes": ["No lower state came from starting with parallel or opposed spins."]}, "run_times": {"relaxation_and_ground_state": ["The learned potential PET-MAD, first guess at the structure, which DFT may not use (10 atoms): 14 s on 4 vCPUs (AMD EPYC).", "r²SCAN single point, 3 runs (10 atoms): from 13 s (200 k-points, light settings) to 17 s (64 k-points, spin-polarised) on 4 vCPUs (AMD EPYC), summing to 43 s.", "r²SCAN single point, 9 runs: from 8 s (10 atoms, 200 k-points, spin-polarised, light settings) to 37 s (20 atoms, 100 k-points, spin-polarised, light settings) on 16 vCPUs, summing to 2.5 min.", "r²SCAN relaxation (10 atoms, 240 k-points, 7 steps): 16 s on 16 vCPUs (AMD EPYC).", "r²SCAN single point with band energies (10 atoms, 288 k-points, bands at 346 k-points): 17 s on 16 vCPUs (AMD EPYC).", "Together these used 52 vCPU-minutes."]}}